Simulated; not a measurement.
{"formula": "Ce2HfTaN5", "space_group": "Cmc2_1", "property": "band gap", "method": {"name": "HSE06, without phonons or spin–orbit coupling", "program": "dft", "known_error": "We have no test on such magnets, and in our tests on 44 magnetic insulators of 3d metals HSE06 missed the measured gap by 0.7 eV on average."}, "notes": ["HSE06 with spin–orbit coupling isn't set up here for magnets.", "Spin–orbit coupling, which is left out, splits a partly filled f shell, and may change this gap markedly.", "Coordinates of k are in the reciprocal axes of the conventional cell.", "The remaining notes are on the crystal's structure and ground state.", "r²SCAN leaves the 4f electron of trivalent Ce at the Fermi level, which can make an insulator a metal. A partly filled 4f shell has several states in r²SCAN, and a calculation can end in one that is up to 0.1 eV per atom above the lowest.", "r²SCAN can give a metal moments that are too large, or that the real one lacks, and can choose the wrong order."], "caution": "The crystal's structure or ground state is in some doubt; see the notes after the results.", "structure": {"cell": {"a": 3.394, "b": 13.647, "c": 10.743}, "sites": [["Ce", "4a", 0, 0.1135, 0], ["Ce", "4a", 0, 0.1439, 0.4177], ["Hf", "4a", 0, 0.2209, 0.6948], ["Ta", "4a", 0, 0.4818, 0.2333], ["N", "4a", 0, 0.0571, 0.6522], ["N", "4a", 0, 0.2778, 0.0506], ["N", "4a", 0, 0.3099, 0.3185], ["N", "4a", 0, 0.3769, 0.6914], ["N", "4a", 0, 0.4949, 0.9107]], "relaxed_in": "r²SCAN", "starting_structure": "a calculated one from the Alexandria database"}, "values": {"band_gap_eV": 0.74, "gap_type": "indirect", "valence_top_at": "zone-boundary point k = (0, 0, 0.5)", "conduction_bottom_at": "zone-boundary point k = (0, 1, 0)", "least_direct_gap_eV": 0.78, "least_direct_gap_at": "zone-boundary point k = (0, 1, 0)", "band_gap_with_spin_orbit_eV": null, "sizes_of_the_largest_moments_within_atomic_spheres_μB": {"Ce": 0.91}}, "ground_state": {"method": "r²SCAN", "program": "dft", "energy_above_hull_meV_per_atom": 37, "band_gap_eV": 0.0, "band_gap_with_spin_orbit_eV": 0.0, "magnetic_order": "antiferromagnetic", "kind_of_order_is_decided_in_this_method": false}, "notes_on_the_results": {"notes": ["The structure was relaxed as a metal's, since r²SCAN leaves it no gap.", "The remaining notes are on the crystal's structure and ground state.", "The magnetic order is undecided, since the lowest states are too close to rank with confidence.", "A distortion to a lower symmetry shifts atoms by up to 0.02 Å, which is averaged out in the structure that is given."]}, "run_times": {"this_property": ["HSE06 single point with band energies, 3 runs (18 atoms, 64 k-points, spin-polarised): from 76 min (bands at 7 k-points) to 4.4 h (bands at 5 k-points) on 16 vCPUs (Intel Xeon), summing to 9.7 h.", "PBEsol+U single point, with its SCF unconverged, 2 runs (18 atoms, 12 k-points, spin-polarised): 8.8 to 16 min each on 4 vCPUs (Intel Xeon).", "PBEsol+U single point (18 atoms, 12 k-points, spin-polarised): 6.7 min on 16 vCPUs (Intel Xeon).", "PBEsol+U single point (18 atoms, 12 k-points, spin-polarised): 56 s on 4 vCPUs (Intel Xeon).", "PBEsol+U search for the lowest filling of the orbitals (18 atoms, 12 k-points, spin-polarised, light settings): 13 min on 4 vCPUs (Intel Xeon).", "Together these used 160 vCPU-hours."]}}